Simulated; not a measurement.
{"fragment": "CH3CH2C(C)O", "formula": "C4H5O", "face": "Mo(321)", "about": "Part of a network of reactions for the thermal atomic layer deposition of Mo on itself. The slab was cut from the crystal at rev-vdW-DF2's lattice (a = 3.149 Å), and is 8.2 Å thick, with its lowest 45% of atoms held. It has narrow (110) terraces, between close-packed steps. In rev-vdW-DF2's tests of this slab with Cl, CO and an adatom, a finer k-mesh than the energies' moved an energy of adsorption by up to 0.02 eV (0.9%), a wider cell (where the site was the same) by 0.010 eV (0.5%), and more held layers by 0.007 eV (0.4%), where the percentages are of those energies' mean size.", "method": "Plane-wave PAW DFT. rev-vdW-DF2 made the structures and vibrations, from starts that learned potentials proposed, and r²SCAN+rVV10, optB88-vdW and RPBE are single points on those structures. optB88-vdW is close kin to rev-vdW-DF2, so their agreement shows little, and RPBE has no dispersion, so it binds large fragments too weakly. A star marks what is adsorbed. Each fragment is alone in its cell on a clean face, where a film that grows is crowded and rough. Energies are electronic, with no zero-point energy unless they say so. The slab is Mo66, with its lowest 30 atoms held, in a cell of 1.11 nm² by 25 Å, with a dipole correction. Its k-mesh is 2×2 shifted for structures and 3×3 for energies, which are extrapolated from a Gaussian smearing of 0.2 eV. Each energy had a search for lower electronic states. rev-vdW-DF2's also tested for a magnet, and the other methods have spin only where it found one. Free molecules and solids were relaxed in rev-vdW-DF2 too, in cells and meshes of their own, and each method has one cutoff for them and the slab. Atoms count as bonded within 1.22 times the sum of their covalent radii plus 0.1 Å, and hollows of different stacking aren't told apart. Wavenumbers are with the slab held still, so by the reduced mass the stretch of a bond to one of its atoms is too low, by up to about half where that atom is much the lighter.", "search": "The learned potential PET-MAD relaxed 112 starts, which were made by docking it at random sites. It then tried 96 changes to the lowest. Another learned potential relaxed 144 more starts. DFT relaxed 5 of the proposed structures.", "known_errors": ["Against 9 binding energies of H, O and small molecules on Ru, Rh and Ir, derived from measurements, the mean absolute error was 0.33 eV (29% of the mean size) in rev-vdW-DF2, 0.49 (43%) in r²SCAN+rVV10, 0.33 (29%) in optB88-vdW and 0.29 (25%) in RPBE. In rev-vdW-DF2, all of them were too strong. RPBE's error is mostly that of NH₃ and two alkanes, which it binds too weakly or not at all. In rev-vdW-DF2, 7 differences between them of over 0.2 eV (0.61 on average) were 25% off, and 100% had the right sign. So rev-vdW-DF2 missed our pass mark (0.2 eV and 25%, with differences under 50% off and 85% right in sign). Trends between faces are barely tested. No measured case had a halogen, a precursor or a large ligand, or was on Mo or a compound.", "A random 75 early fragments were searched again, about three times as hard and from another seed. In rev-vdW-DF2 that found a state over 0.1 eV lower (3% of a mean formation energy) in 6 of them, by at most 0.8 eV. The larger ones among them had had about 50 to 65 starts on PET-MAD, where later ones have 112."], "first_starts_that_became_something_else_on_PET-MAD": {"CH3CH2CC* + O*": 1}, "formation_energy_eV": {"reaction": "4 CH4(g) + H2O(g) → CH3CH2C(C)O* + 6.5 H2(g)", "rev-vdW-DF2": 1.64, "r²SCAN+rVV10": 1.92, "optB88-vdW": 1.62, "RPBE": 3.19, "range": "1.57 eV, 75% of their mean size (0.30 eV without RPBE)", "signs": "agree"}, "in_rev-vdW-DF2": {"bonded": "C to 4 Mo; C to 1 Mo; O to 2 Mo", "bonds_to_the_slab_Å": {"C1–Mo(s)": [2.13, 2.15, 2.34, 2.41], "C2–Mo(s)": [2.23], "O3–Mo(s)": [2.08, 2.24]}, "own_bonds_Å": {"C1–C2": 1.43, "C2–O3": 1.39, "C2–C4": 1.5, "C4–C7": 1.54}, "bader_charge_e": -1.48, "bader_charges_e": {"C1": -0.85, "C2": 0.35, "O3": -1.09, "C4": 0.07, "C7": 0.03}, "work_function_eV": {"clean": 4.45, "with_it": 4.27}, "d_band_centre_of_the_bonded_atoms_when_clean_eV": -0.19, "largest_move_of_a_slab_atom_Å": 0.16, "wavenumbers_cm-1": "67 76 162 192 224 229 239 316 368 506 545 618 770 820 941 1005 1037 1112 1233 1275 1315 1356 1413 1442 1450 2935 2942 2978 3008 3019", "poses_and_their_eV_above_it_on_the_structures_mesh": [["C to 4 Mo; C to 1 Mo; O to 2 Mo", 0.0], ["C to 4 Mo; C to 2 Mo; O to 2 Mo", 0.02]], "structure_Å": "C1 0.00 0.00 0.18; C2 -0.46 -0.50 1.44; O3 -1.84 -0.65 1.57; C4 0.33 -0.60 2.70; H5 -0.07 -1.42 3.32; H6 1.37 -0.85 2.43; C7 0.29 0.72 3.48; H8 0.71 1.54 2.88; H9 0.87 0.65 4.41; H10 -0.75 0.99 3.75; Mo(s) 0.87 -1.43 -1.46; Mo(s) -1.23 0.46 -1.49; Mo(s) 1.71 0.99 -0.68; Mo(s) -1.12 -2.12 0.05; Mo(s) -3.28 -0.28 0.12"}, "run_times": ["a search for a fragment's poses with the learned potential PET-MAD (76 atoms): 670 s on 16 vCPUs (AMD EPYC).", "relaxations with a learned potential, and not DFT (76 atoms): 21 s on one shared H100.", "rev-vdW-DF2 relaxation of a slab, 6 runs (66 to 76 atoms): 29 to 473 s each on 16 vCPUs (AMD EPYC, Intel Xeon).", "rev-vdW-DF2 single point on a slab, with a search for lower electronic states, 3 runs (66 to 76 atoms): 16 to 1,002 s each on 16 vCPUs (AMD EPYC, Intel Xeon).", "r²SCAN+rVV10 single point on a slab, with a search for lower electronic states, 2 runs (66 to 76 atoms): 117 to 179 s each on 16 vCPUs (AMD EPYC).", "optB88-vdW single point on a slab, with a search for lower electronic states, 2 runs (66 to 76 atoms): 36 to 67 s each on 16 vCPUs (AMD EPYC).", "RPBE single point on a slab, with a search for lower electronic states, 2 runs (66 to 76 atoms): 34 to 49 s each on 16 vCPUs (AMD EPYC).", "rev-vdW-DF2 force constants of an adsorbate by finite differences in the DFT code, 2 runs (76 atoms): 532 to 757 s each on 16 vCPUs (AMD EPYC, Intel Xeon)."]}